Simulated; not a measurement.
{"formula": "CaH4P2O8", "space_group": "P-1", "property": "spin–orbit splittings at the band edges", "method": {"name": "r²SCAN with spin–orbit coupling", "program": "dft", "known_error": "In our tests on 11 semiconductors with no atom heavier than tellurium, r²SCAN's split-off energies were typically 5% under the measured ones (in Carrier and Wei, arXiv:cond-mat/0403409), while its gaps are usually too narrow, and its spin splittings have had only one test against measurement (Sakano et al., arXiv:1205.3005)."}, "notes": ["The bands, and so the gap, were made self-consistent with spin–orbit coupling, with no atom moved.", "The crystal has an inversion, which with time reversal keeps every level twofold, so no band's spins are split.", "Coordinates of k are in the reciprocal axes of the conventional cell.", "The remaining notes are on the crystal's structure and ground state.", "The gap in r²SCAN is typically 20 to 30% too narrow, by our tests."], "caution": "The crystal's structure or ground state is in some doubt; see the notes after the results.", "structure": {"cell": {"a": 5.551, "b": 7.545, "c": 8.225, "alpha": 110.09, "beta": 109.1, "gamma": 93.41}, "sites": [["Ca", "2i", 0.1872, 0.8133, 0.4177], ["H", "1a", 0, 0, 0], ["H", "1h", 0.5, 0.5, 0.5], ["H", "2i", 0.1434, 0.6242, 0.7705], ["H", "2i", 0.2384, 0.4834, 0.0087], ["H", "2i", 0.4124, 0.1766, 0.0629], ["P", "2i", 0.1725, 0.2345, 0.3116], ["P", "2i", 0.4833, 0.2429, 0.8418], ["O", "2i", 0.0346, 0.4159, 0.3218], ["O", "2i", 0.0416, 0.1023, 0.3725], ["O", "2i", 0.1623, 0.1376, 0.1111], ["O", "2i", 0.2338, 0.3194, 0.8141], ["O", "2i", 0.2784, 0.6032, 0.1227], ["O", "2i", 0.4353, 0.7887, 0.968], ["O", "2i", 0.4561, 0.3286, 0.4423], ["O", "2i", 0.4886, 0.073, 0.6814]], "relaxed_in": "r²SCAN", "starting_structure": "a calculated one from the Materials Project"}, "values": {"r²SCAN_gap_without_the_coupling_eV": 6.53, "r²SCAN_gap_with_the_coupling_eV": 6.53, "valence_top_at": "near k = (0.04, 0.08, 0.42)", "conduction_bottom_at": "Γ", "valence_spin_splitting_meV": 0, "valence_spin_splitting_coefficient_α_eV_Å": 0, "conduction_spin_splitting_meV": 0, "conduction_spin_splitting_coefficient_α_eV_Å": 0}, "ground_state": {"method": "r²SCAN", "program": "dft", "energy_above_hull_meV_per_atom": 0, "magnetic_order": "none"}, "notes_on_the_results": {"notes": ["Without the coupling, neither edge is a threefold level that lies clear of the other bands, so no split-off energy is given.", "The remaining notes are on the crystal's structure and ground state.", "Learned potentials relaxed some other structures of this formula and put them higher, and DFT didn't calculate them, so one may still be lower."]}, "run_times": {"this_property": ["r²SCAN+SOC single point with band energies (30 atoms, 36 k-points, with a search for the band edges over many further k-points): 20 s on 16 vCPUs (AMD EPYC)."]}}